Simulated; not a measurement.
{"formula": "Fe2VBr8", "space_group": "C2/m", "property": "orbital make-up of the electronic states", "method": {"name": "r²SCAN+U+rVV10 (U = 2.5 eV on Fe and 1 eV on V), with Löwdin's projections of the states", "program": "our DFT code", "known_error": "In our tests on eleven compounds of Cr to Ni, VASP's U, which acts on other orbitals than our DFT code's, gave the d states 1 to 9 points more of the valence edge, in one made the lowest empty state another band's, and moved the d states' centre up by up to 0.4 eV and the anion's p down by up to 0.6 in the five where those were compared, while another choice of orbitals often changes a share by 10 to 60% of itself."}, "notes": ["Our DFT code projects the states on free atoms' orbitals, made orthogonal by Löwdin's method, and our own script averages over energy, so counts and shares are approximate.", "A shell's centre is the mean energy of the middle 80% of its filled states, over all its element's atoms, and its marks are the means around their 10% and 90% points. Its count includes its share of the bonds, so a formally empty shell has one too.", "Energies are from the valence-band top, and states are counted down to −12 eV, or −17 for V 3d and Br 4p. A shell may have gaps between its marks, so its centre is a mean and needn't be a level. Weight in a distant band can pull a mark far out, and the centre too.", "The U lowers the filled states of the shell that it acts on and raises the empty ones, so these figures depend on its size.", "The shares of the highest filled and the lowest empty state are means over any states that are degenerate with them. Those within 0.3 eV can differ, since a flatter band nearby can outweigh that state.", "The rest of the states lies in shells that aren't named, such as most elements' outer s, or in no orbital, as between the atoms. Most metals' empty p shells aren't projected on, so their neighbours' counts and shares take in part of that weight.", "These states are calculated without spin–orbit coupling, which would split Br 4p.", "The remaining notes are on the crystal's structure and ground state.", "In our tests on five chlorides and bromides, the gap in r²SCAN with a U was up to 1.5 eV too narrow.", "r²SCAN+U+rVV10 can choose the wrong magnetic order, or give one to a crystal that really has none."], "caution": "The crystal's structure or ground state is in some doubt; see the notes after the results.", "structure": {"cell": {"a": 13.254, "b": 7.861, "c": 6.216, "beta": 91.97}, "sites": [["Fe", "4i", 0.1686, 0, 0.6236], ["V", "2a", 0, 0, 0], ["Br", "4i", 0.1678, 0, 0.2396], ["Br", "4i", 0.3363, 0, 0.7306], ["Br", "8j", 0.0794, 0.2367, 0.7635]], "relaxed_in": "r²SCAN+U+rVV10 (U = 2.5 eV on Fe and 1 eV on V)", "starting_structure": "a calculated one from the Alexandria database"}, "values": {"filled_shells": {"Fe 3d": {"electrons_per_atom": 6.0, "centre_eV": -6.13, "lower_mark_eV": -6.9, "upper_mark_eV": -2.1}, "V 3d": {"electrons_per_atom": 3.6, "centre_eV": -1.12, "lower_mark_eV": -3.7, "upper_mark_eV": -0.1}, "Br 4p": {"electrons_per_atom": 5.4, "centre_eV": -2.55, "lower_mark_eV": -4.3, "upper_mark_eV": -1.2}}, "shares_within_0.3_eV_of_the_valence_band_top_percent": {"V 3d": 72, "Br 4p": 24, "Fe 3d": 4, "the rest": 1}, "shares_within_0.3_eV_of_the_conduction_band_bottom_percent": {"Fe 3d": 71, "Br 4p": 22, "V 3d": 4, "the rest": 3}, "shares_of_the_highest_filled_state_percent": {"V 3d": 66, "Br 4p": 33, "Fe 3d": 1}, "shares_of_the_lowest_empty_state_percent": {"Fe 3d": 69, "Br 4p": 29, "the rest": 3}}, "ground_state": {"method": "r²SCAN+U+rVV10", "program": "our DFT code", "energy_above_hull_meV_per_atom": 73, "magnetic_order": "antiferromagnetic"}, "notes_on_the_results": {"notes": ["The remaining notes are on the crystal's structure and ground state.", "The crystal's relaxation moved far from the starting structure."]}, "run_times": {"this_property": ["Our DFT code, r²SCAN+U+rVV10 single point with density of states (22 atoms, 48 k-points, 315-point k-mesh for the density of states, spin-polarised): 2.1 min on 16 vCPUs (Intel Xeon)."]}}